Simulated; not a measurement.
{"formula": "Ba2NiPd3Sn4", "space_group": "P-4m2", "property": "orbital make-up of the electronic states", "method": {"name": "r²SCAN, with Löwdin's projections of the states", "program": "our DFT code", "known_error": "In our tests on 61 crystals, our DFT code and VASP agreed within 0.05 eV on a centre and 1 point on a share nine times in ten, but another choice of orbitals often changes a share by 10 to 60% of itself, and typically moves a centre by 0.1 eV, or by 0.3 for an early metal's d and 0.7 for a metal's p."}, "notes": ["Our DFT code projects the states on free atoms' orbitals, made orthogonal by Löwdin's method, and our own script averages over energy, so counts and shares are approximate.", "A shell's centre is the mean energy of the middle 80% of its filled states, over all its element's atoms, and its marks are the means around their 10% and 90% points. Its count includes its share of the bonds, so a formally empty shell has one too.", "Energies are from the Fermi level, and states are counted down to −12 eV, or −17 for Ba 5p, Sn 5s and Sn 5p. A shell may have gaps between its marks, so its centre is a mean and needn't be a level. Weight in a distant band can pull a mark far out, and the centre too.", "Densities of states are of both spins, and are converged to about 5%, except beside narrow peaks and in dips. Those at the Fermi level are averaged over about 0.1 eV, so beside a steep edge they take in its tail.", "The rest of the states lies in shells that aren't named, such as most elements' outer s, or in no orbital, as between the atoms. Most metals' empty p shells aren't projected on, so their neighbours' counts and shares take in part of that weight.", "The empty d shell of Ba is projected on for the shares, and not for the counts.", "The d shell of Ba is wide enough to take in part of the neighbours' states, so its weight at the Fermi level can be too high.", "These states are calculated without spin–orbit coupling, which would split Ba 5p and Sn 5p."], "structure": {"cell": {"a": 4.717, "c": 10.809}, "sites": [["Ba", "2g", 0, 0.5, 0.2445], ["Ni", "1a", 0, 0, 0], ["Pd", "1b", 0.5, 0.5, 0], ["Pd", "2g", 0, 0.5, 0.631], ["Sn", "1c", 0.5, 0.5, 0.5], ["Sn", "1d", 0, 0, 0.5], ["Sn", "2g", 0, 0.5, 0.89]], "relaxed_in": "r²SCAN", "starting_structure": "a calculated one from the Alexandria database"}, "values": {"filled_shells": {"Ba 5p": {"electrons_per_atom": 6.0, "centre_eV": -13.44, "lower_mark_eV": -13.6, "upper_mark_eV": -12.7}, "Ni 3d": {"electrons_per_atom": 9.0, "centre_eV": -1.44, "lower_mark_eV": -2.2, "upper_mark_eV": -0.6}, "Pd 4d": {"electrons_per_atom": 9.4, "centre_eV": -3.17, "lower_mark_eV": -4.2, "upper_mark_eV": -1.9}, "Sn 5s": {"electrons_per_atom": 1.6, "centre_eV": -7.33, "lower_mark_eV": -8.9, "upper_mark_eV": -2.3}, "Sn 5p": {"electrons_per_atom": 3.0, "centre_eV": -2.57, "lower_mark_eV": -5.5, "upper_mark_eV": -0.4}}, "states_at_the_fermi_level_per_eV_per_atom": 0.58, "mean_states_per_eV_per_atom_in_ranges_from_the_fermi_level": {"−1.5 to 0 eV": 0.77, "−0.3 to 0 eV": 0.61, "0 to 0.3 eV": 0.53, "0 to 1.5 eV": 0.45}, "shares_at_the_fermi_level_percent": {"Sn 5p": 44, "Ba 5d": 19, "Ni 3d": 13, "Pd 4d": 13, "Sn 5s": 4, "the rest": 7}, "states_at_the_fermi_level_per_eV_per_atom_of_its_element": {"Ba 5d": 0.55, "Ni 3d": 0.77, "Pd 4d": 0.25, "Sn 5s": 0.053, "Sn 5p": 0.64}}, "ground_state": {"method": "r²SCAN", "program": "our DFT code", "energy_above_hull_meV_per_atom": 32, "magnetic_order": "none"}, "notes_on_the_results": {"notes": ["Within 1.5 eV of the Fermi level the density of states, per eV and atom and averaged over about 0.1 eV, is highest (1.22) at the lower end of that range. Within 1.5 eV of the Fermi level it is lowest (0.29) at the upper end of that range."]}, "run_times": {"this_property": ["Our DFT code, r²SCAN single point with density of states, 2 runs (10 atoms, 256 k-points, 1,176-point k-mesh for the density of states): 45 s each on 16 vCPUs (AMD EPYC).", "Of these, the runs added for the analysis of the shells (methods run: r²SCAN) used 12 vCPU-minutes.", "Of these, the runs added for the analysis of the Fermi level (methods run: r²SCAN) used 12 vCPU-minutes.", "A calculation may also rest on runs that weren't added for it."]}}